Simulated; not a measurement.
{"formula": "Ba4GeSeBr2", "space_group": "P2/m", "property": "relaxed structure and formation energy", "method": {"name": "r²SCAN+rVV10", "program": "dft"}, "notes": ["A learned potential took the relaxation's first steps, and DFT finished it. No distortion of lower symmetry was looked for, except any that an order of spins or orbitals brings, so the crystal may be unstable against one.", "The hull is built from a list of measured and predicted phases of these elements, in the same method. Most of those were relaxed by a learned potential and then loosely by DFT, which in a few left the potential's cell as it was.", "A label such as Ba1 counts that element's sites, in the structure's order.", "Our list of phases has no other structure of this formula, so none was compared."], "caution": "Some of these results are doubtful; see the notes after them.", "structure": {"cell": {"a": 8.243, "b": 4.789, "c": 8.23, "beta": 109.69}, "sites": [["Ba", "2m", 0.2501, 0, 0.7774], ["Ba", "2n", 0.236, 0.5, 0.2261], ["Ge", "1a", 0, 0, 0], ["Se", "1e", 0.5, 0.5, 0], ["Br", "1f", 0, 0.5, 0.5], ["Br", "1g", 0.5, 0, 0.5]], "relaxed_in": "r²SCAN+rVV10", "before_relaxation": {"source": "a calculated one from the Alexandria database", "space_group": "P2/m", "cell": {"a": 8.344, "b": 4.825, "c": 8.452, "beta": 109.32}, "sites": [["Ba", "2m", 0.2507, 0, 0.7819], ["Ba", "2n", 0.2345, 0.5, 0.2231], ["Ge", "1a", 0, 0, 0], ["Se", "1e", 0.5, 0.5, 0], ["Br", "1f", 0, 0.5, 0.5], ["Br", "1g", 0.5, 0, 0.5]]}}, "values": {"formation_energy_eV_per_atom": -1.805, "energy_above_hull_meV_per_atom": 11, "cohesive_energy_eV_per_atom": 4.13, "band_gap_eV": 0.0, "states_at_fermi_level_per_eV_per_atom": 0.1, "unenhanced_sommerfeld_coefficient_mJ_per_K2_per_mol_of_atoms": 0.23, "density_g_per_cm3": 4.67, "volume_Å3_per_atom": 38.24, "magnetic_order": "none", "dimensions_of_bonding": 3, "is_polar": false, "nearest_neighbours_Å": {"Ba–Ge": 3.19, "Ba–Se": 3.29, "Ba–Br": 3.44}, "neighbours": {"Ba1": "1 Ge at 3.19 Å, 2 Se at 3.29 Å and 3 Br (2 at 3.47 and 1 at 3.55 Å)", "Ba2": "2 Ge at 3.25 Å, 1 Se at 3.31 Å and 3 Br (1 at 3.44 and 2 at 3.50 Å)", "Ge": "6 Ba (2 at 3.19 and 4 at 3.25 Å) [octahedron, angles 85 to 95°]", "Se": "6 Ba (4 at 3.29 and 2 at 3.31 Å)", "Br1": "6 Ba (2 at 3.44 and 4 at 3.47 Å)", "Br2": "6 Ba (4 at 3.50 and 2 at 3.55 Å)"}, "lowest_mixture_of_other_formulas": [{"formula": "Ba3GeBr2", "space_group": "Fddd", "share_of_atoms": 0.75, "formation_energy_eV_per_atom": -1.623, "structure_is_by_analogy": true}, {"formula": "BaSe", "space_group": "Fm-3m", "share_of_atoms": 0.25, "formation_energy_eV_per_atom": -2.395, "structure_is_from": "the Materials Project"}], "energy_above_that_mixture_meV_per_atom": 11}, "notes_on_the_results": {"notes": ["The states at the Fermi level are averaged over about 0.1 eV. Its bands overlap so little that this average may be what gives it most of them, so they and the Sommerfeld coefficient are only rough.", "Through its 2 Se and 3 Br, Ba1 shares edges with 8 Ba, and corners with 9 Ba (Ba–Se/Br–Ba 85 to 180°). Through its 1 Se and 3 Br, Ba2 shares edges with 5 Ba, and corners with 10 Ba (Ba–Se/Br–Ba 85 to 180°). That count leaves out Ge.", "The formation energy is relative to bcc Ba, diamond Ge, trigonal Se and solid Br₂.", "No lower state came from starting with parallel or opposed spins.", "Any gap is under 0.05 eV, as the valence and conduction bands touch or nearly do. They are at most 0.01 eV apart.", "Its bands, in r²SCAN+rVV10, touch or overlap only slightly, and that functional can close a real gap."], "on_the_method": {"known_error": "On compounds with a large volume per atom in our tests, it missed measured formation enthalpies by 0.06 eV per atom and volumes by 1.7% on average. Its competing phases and elements may have used any of our builds. Put on one zero, their energies agreed within 0.13 meV per atom in nine of ten, but about one magnetic run in fifty ended in another state."}}, "run_times": {"relaxation_and_ground_state": ["The learned potential PET-MAD, first guess at the structure, which DFT may not use (8 atoms): 13 s on 4 vCPUs (AMD EPYC).", "r²SCAN+rVV10 single point, 5 runs (8 atoms): from 16 s to 22 s (both of those: 120 k-points, light settings) on 4 vCPUs (Intel Xeon), summing to 94 s.", "r²SCAN+rVV10 single point, 6 runs (spin-polarised, light settings): from 9 s (8 atoms, 120 k-points) to 23 s (16 atoms, 60 k-points) on 16 vCPUs (Intel Xeon), summing to 98 s.", "r²SCAN+rVV10 relaxation, 2 runs (8 atoms): 15 s (288 k-points, 2 steps) and 21 s (120 k-points, 6 steps) on 16 vCPUs (Intel Xeon).", "r²SCAN+rVV10 single point with band energies, 2 runs (8 atoms, 144 k-points): 13 s (bands at 37 k-points) and 28 s (bands at 236 k-points) on 16 vCPUs (Intel Xeon).", "Together these used 54 vCPU-minutes."]}}